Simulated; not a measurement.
{"formula": "BaNpCl6", "space_group": "R-3", "property": "refractive index and optical absorption", "method": {"name": "r²SCAN+rVV10 by independent particles, moved to HSE06's gap, without excitons, local fields, phonons or spin–orbit coupling", "program": "dft", "known_error": "We have no test on magnets, and in our tests on 54 other crystals with direct gaps over 1.2 eV, it missed the refractive index measured below the gap by 3% on average."}, "notes": ["In a magnet one shift for all transitions is crude, and those within an ion's own shell, which colour many such crystals, are missing. With Np, spin–orbit coupling could lower the edge by anything from almost nothing to about 1.2 eV, and no value from this spectrum is corrected for that. If p, d or f levels of Np form a band edge, spin–orbit coupling mixes them, which can brighten a weak or forbidden transition, though not one that parity forbids. r²SCAN+rVV10 misplaces the f levels of Np, so the transitions from or to them are unreliable.", "Spin–orbit coupling, which is left out, splits a partly filled f shell, and may change the gap and this spectrum markedly.", "The onsets share the error of HSE06's gap. We have no test on such magnets, and in our tests on four magnetic dioxides of actinides HSE06 missed the measured gap by 0.3 eV on average.", "Coordinates of k are in the reciprocal axes of the conventional cell.", "The remaining notes are on the crystal's structure and ground state.", "A partly filled 5f shell has several states in r²SCAN, and a calculation can end in one that is up to 0.1 eV per atom above the lowest, with another gap and another ranking of the magnetic orders.", "The ground state's moments on neptunium are the spins alone, without the orbital moments that spin–orbit coupling brings. The real moments on neptunium, and their order, may be quite different, or they may vanish.", "r²SCAN puts the filled 5f levels of neptunium too high and the empty ones too low, so the real gap may be much wider than r²SCAN's, as it was by 1.5 to 2 eV in our tests of three dioxides.", "With spin–orbit coupling a gap in r²SCAN+rVV10 is usually too narrow, so it needn't be nearer the real one than the gap without.", "r²SCAN+rVV10 can choose the wrong magnetic order, or give one to a crystal that really has none."], "caution": "The crystal's structure or ground state is in some doubt; see the notes after the results.", "values": {"refractive_index_at_long_wavelengths": 1.74, "electronic_permittivity": 3.02, "refractive_index_at_589_nm": 1.77, "refractive_index_at_589_nm_by_polarisation": {"across c": 1.77, "along c": 1.76}, "birefringence_at_long_wavelengths": 0.004, "birefringence_at_589_nm": 0.003, "abbe_number": 35, "onset_of_direct_absorption_at_1_per_μm_eV": 3.71, "onset_above_band_gap_eV": 0.11, "onset_of_direct_absorption_at_10_per_μm_eV": 4.82, "direct_absorption_at_589_nm_per_μm": 0, "efficiency_of_an_ideal_solar_cell_0.5_μm_thick_by_direct_absorption_percent": 0.3}, "structure": {"cell": {"a": 6.769, "c": 19.239}, "sites": [["Ba", "3a", 0, 0, 0], ["Np", "3b", 0, 0, 0.5], ["Cl", "18f", 0.0464, 0.3356, 0.422]], "relaxed_in": "r²SCAN+rVV10", "starting_structure": "a calculated one from the Alexandria database"}, "ground_state": {"method": "r²SCAN+rVV10", "program": "dft", "energy_above_hull_meV_per_atom": 30, "magnetic_order": "ferromagnetic", "kind_of_order_is_decided_in_this_method": false}, "notes_on_the_results": {"notes": ["Every transition is moved up by 1.80 eV, which makes the least direct gap 3.69 eV, as in HSE06. The band gap in HSE06 is 3.60 eV, and without phonons nothing is absorbed between the two.", "The transition across r²SCAN+rVV10's least direct gap, at the zone-boundary point k = (0.5, 0, 0.5), is forbidden or nearly so: its Kane energy 2|p|²/m is under 0.01 eV. The first transition at that point whose mean Kane energy is 1 eV or more lies 3.05 eV higher.", "The polarisations' onsets lie close together: their spread, from where one reaches 1 per μm to where all do, is 0.01 eV.", "Up to 11 eV, the mean ε₂, smoothed by 0.1 eV, has 5 peaks, of which the lowest in energy and the most prominent are 1.1 at 4.9 eV, 1.3 at 5.9 eV, 3.6 at 6.8 eV and 3.6 at 8.9 eV.", "The remaining notes are on the crystal's structure and ground state.", "The magnetic order is undecided, since the lowest states are too close to rank with confidence.", "The gap depends on the order: in r²SCAN+rVV10 and on the same k-points, another state, with opposed spins and no net moment, has a gap that is 0.09 eV wider."]}, "run_times": {"this_property": ["HSE06 single point with band energies, 2 runs (8 atoms, 3×3×3 k-mesh, bands at 4 k-points, spin-polarised): 2.8 to 2.9 min each on 16 vCPUs (Intel Xeon).", "PBEsol+U single point, 7 runs (8 atoms, 16 k-points, spin-polarised): 7 s to 1.9 min each on 4 vCPUs (Intel Xeon), summing to 6.7 min.", "PBEsol+U search for the lowest filling of the orbitals (8 atoms, 16 k-points, spin-polarised, light settings): 4.5 min on 4 vCPUs (Intel Xeon).", "r²SCAN+rVV10 single point with independent-particle optics, 2 runs (8 atoms, 196 k-points, spin-polarised): 46 s (1 k-point for the optics, 34 empty bands) and 2.2 min (62 empty bands, k·p interpolation between the k-points) on 16 vCPUs (Intel Xeon).", "Together these used 3.1 vCPU-hours."]}}